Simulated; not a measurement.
{"formula": "Sr3B6O11F2", "space_group": "P2_1", "property": "spontaneous polarisation and its reversal", "method": {"name": "r²SCAN, by the Berry phase along a path from a relaxed non-polar structure, at 0 K", "program": "The DFT code, with our own scripts for that structure, the path, the branch and the barrier", "known_error": "The error of these figures isn't known, since our tests against measurement counted no such run."}, "notes": ["Of six far references that were found, DFT was given only the two that a learned potential, PET-OMat, chose after relaxing each itself. No value here is the potential's.", "References were sought only in the crystal's primitive cell. An antipolar order that needs a larger cell wasn't tried, and could lie far lower, even below the crystal.", "The search can miss a real ferroelectric, as in our tests it did NaNO₂, which reverses by turning its groups.", "The remaining notes are on the crystal's structure and ground state.", "The gap in r²SCAN is typically 20 to 30% too narrow, by our tests."], "caution": "Some of these results are doubtful; see the notes after them.", "structure": {"cell": {"a": 6.386, "b": 8.251, "c": 9.391, "beta": 101.55}, "sites": [["Sr", "2a", 0.0192, 0, 0.2369], ["Sr", "2a", 0.4354, 0.6391, 0.4683], ["Sr", "2a", 0.4536, 0.1555, 0.9474], ["B", "2a", 0.0094, 0.3154, 0.4439], ["B", "2a", 0.0698, 0.6382, 0.1436], ["B", "2a", 0.1044, 0.8607, 0.9369], ["B", "2a", 0.1078, 0.0988, 0.6272], ["B", "2a", 0.27, 0.3782, 0.2101], ["B", "2a", 0.3289, 0.8543, 0.7334], ["O", "2a", 0.0135, 0.1935, 0.7277], ["O", "2a", 0.0518, 0.4772, 0.4487], ["O", "2a", 0.0779, 0.0367, 0.9571], ["O", "2a", 0.0881, 0.292, 0.1628], ["O", "2a", 0.136, 0.7843, 0.079], ["O", "2a", 0.1622, 0.2111, 0.5148], ["O", "2a", 0.1809, 0.7518, 0.6281], ["O", "2a", 0.2726, 0.5435, 0.2003], ["O", "2a", 0.2959, 0.8265, 0.8785], ["O", "2a", 0.3075, 0.0237, 0.692], ["O", "2a", 0.4518, 0.295, 0.2727], ["F", "2a", 0.3357, 0.4404, 0.9021], ["F", "2a", 0.3722, 0.9209, 0.3884]], "relaxed_in": "r²SCAN", "starting_structure": "a measured one from the Crystallography Open Database"}, "values": {"spontaneous_polarisation_μC_per_cm2": null, "switching_barrier_upper_bound_meV_per_atom": null, "polar_well_depth_upper_bound_meV_per_atom": null, "ideal_switching_field_upper_bound_MV_per_cm": null}, "ground_state": {"method": "r²SCAN", "program": "dft", "energy_above_hull_meV_per_atom": 0, "magnetic_order": "none"}, "notes_on_the_results": {"notes": ["This run failed a check, so its figures are only in these notes, as calculated, and aren't given as values. The route that was found is so long and so high that it says little of the crystal's own polarisation.", "The polarisation came out as 11.4 μC/cm², along −b. The polarisation is the change from the reference, a non-polar structure halfway to the reversed crystal, on the one branch that the Berry phase follows over 11 points of a path from there to the crystal, which are interpolated and not relaxed. It is the charge that this route carries, and one that moves other atoms, or turns whole molecules, can give another size or the opposite sign.", "Relaxed with its symmetry held, the reference has space group P222_1, and came out 299 meV per atom above the crystal.", "With its own axes and origin, it has a = 6.496 Å, b = 11.044 Å and c = 8.397 Å, with Sr at 2a (0.4178, 0, 0), Sr at 2b (0.5139, 0.5, 0), Sr at 2c (0, 0.323, 0.25), B at 4e (0.0092, 0.4213, 0.5882), B at 4e (0.1179, 0.0932, 0.5889), B at 4e (0.2138, 0.2026, 0.848), O at 2a (0.7966, 0, 0), O at 2b (0.1225, 0.5, 0), O at 2c (0, 0.5552, 0.25), O at 4e (0.0778, 0.1273, 0.947), O at 4e (0.1503, 0.3581, 0.5118), O at 4e (0.2422, 0.1431, 0.7), O at 4e (0.3162, 0.2887, 0.9118), F at 2d (0.5, 0.0812, 0.25) and F at 2d (0.5, 0.4059, 0.25).", "From the reference to the crystal, the crystal's sites move along the polarisation by Sr1 −0.57, Sr2 +0.34, Sr3 +0.21, B1 −0.38, B2 −0.38, B3 −0.75, B4 −0.05, B5 −0.38, B6 +1.44, O1 −0.20, O2 −0.38, O3 +0.75, O4 −0.48, O5 −0.85, O6 −0.25, O7 −0.49, O8 −0.52, O9 +0.45, O10 +0.57, O11 −0.22, F1 −0.08 and F2 +0.08 Å, measured from the mean of the F atoms. The largest shift in any direction is 1.77 Å, of B.", "Barrier to reversal: at most 542 meV per atom, at 47% of the way from the crystal to the reference. The points between the two are interpolated and not relaxed, so the hump may be far smaller or absent on a better path, and another route could be easier. Without the hump, the barrier would be the reference's own height.", "No switching field is given, since the polarisation, as interpolated over 8 even steps, grows only slowly along part of the path, or falls there.", "The path has a gap at every point that was calculated, and the reference's is 4.19 eV.", "Another reference, in space group P-1, lies 165 meV per atom above the crystal, so the polar well is at most that deep. It gives no polarisation, since on the way to it the gap closes, or falls under 0.15 eV, in r²SCAN (whose gaps are usually too narrow).", "The search found only far references, which take a large shear, or a shift of over 1.2 Å for some atom or 0.56 Å as a root mean square. A real crystal may well not switch by so long a route.", "A path with a barrier of over 300 meV per atom doesn't show that a field could reverse the crystal."]}, "run_times": {"this_property": ["The learned potential PET-OMat, screening of polarisation-switching paths (44 atoms, 6 paths): 71 s on 4 vCPUs (Intel Xeon).", "r²SCAN relaxation, 4 runs (44 atoms): from 10 s (24 k-points, 2 steps) to 70 s (24 k-points, 23 steps) on 16 vCPUs (Intel Xeon), summing to 2.6 min.", "r²SCAN single point, 2 runs (44 atoms): 16 s (84 k-points) and 17 s (72 k-points) on 16 vCPUs (AMD EPYC).", "r²SCAN single point with band energies, 4 runs (44 atoms): from 15 s (24 k-points, bands at 14 k-points) to 46 s (18 k-points, bands at 54 k-points) on 16 vCPUs, summing to 2.0 min.", "r²SCAN single point with Berry-phase polarisation, 18 runs (44 atoms, 36 k-points): 9 to 31 s each on 16 vCPUs, summing to 5.8 min.", "r²SCAN single point with Berry-phase polarisation, stopped by an error, 2 runs (44 atoms, 36 k-points): 55 to 61 s each on 16 vCPUs (Intel Xeon).", "Together these used 3.5 vCPU-hours."]}}